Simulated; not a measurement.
{"formula": "SrLa2Ta2N6", "space_group": "I4/mmm", "property": "lattice thermal conductivity", "of": {"temperature_K": 600}, "method": {"name": "the phonons' Boltzmann equation with three-phonon, four-phonon and isotope scattering, and wave-like tunnelling between branches, on forces from r²SCAN", "program": "The DFT code, phono3py 4.13 and FourPhonon 1.3, with our own scripts for the force constants", "known_error": "In our test of r²SCAN near 300 K on 7 crystals with such strongly damped phonons, it was typically a factor of 1.4 from the measured value, and mostly too low."}, "notes": ["The crystal is taken as perfectly ordered, and any mixing of its elements on one kind of site, as in a solid solution, would usually lower the conductivity, and greatly if their masses differ widely.", "The conductivity is a mean over directions, for the perfect lattice as it is at 0 K, whether or not that survives to this temperature.", "The force constants were fitted to the forces in 80 randomly displaced supercells, with Born charges found by perturbation theory with r²SCAN.", "The strongest bonds set the cubic forces' share, which says little of a loosely held atom.", "The carriers' medians are weighted by the heat that each mode carries, and that of the free path needn't be the product of the other two. These medians follow whichever modes still carry the heat, so more scattering can raise them.", "The carriers' speed along a direction is only its part that way, and the figures that name no direction are of the mean.", "Branches are counted from the lowest at each wavevector.", "The phonons' mesh has 726 wavevectors, and a listed mode's share of the heat is that of all its equivalent wavevectors together. The modes nearest Γ also stand for the longer waves that the mesh misses, so their shares, and those of the lowest frequencies, depend on the mesh. The four-phonon rates are sampled at random, so the lifetime and share of a mode that is scattered mostly that way can be far off.", "Tunnelling between branches is in the conductivity, and is left out of the shares of the heat and of the medians.", "Wavevectors q are in the reciprocal axes of the conventional cell.", "The values leave out spin–orbit coupling."], "caution": "Some of these results are doubtful; see the notes after them.", "structure": {"cell": {"a": 4.079, "c": 20.369}, "sites": [["Sr", "2a", 0, 0, 0], ["La", "4e", 0, 0, 0.1794], ["Ta", "4e", 0, 0, 0.3957], ["N", "4e", 0, 0, 0.3021], ["N", "8g", 0, 0.5, 0.0895]], "relaxed_in": "r²SCAN", "starting_structure": "a calculated one, made by putting other elements into a structure from the Materials Project or the Crystallography Open Database and relaxing it with the learned potential PET-OMat"}, "values": {"conductivity_W_per_m_K": 2.8, "conductivity_by_axis_W_per_m_K": {"a": 3.5, "b": 3.5, "c": 1.4}, "isotopically_pure_conductivity_W_per_m_K": 2.8, "conductivity_in_100_nm_grains_W_per_m_K": 2.5, "conductivity_by_axis_within_one_100_nm_grain_W_per_m_K": {"a": 3.1, "b": 3.1, "c": 1.2}, "frequency_below_which_heat_is_carried_in_100_nm_grains_cm-1": {"50%": 98, "90%": 479}, "percent_of_heat_by_the_lowest_three_branches_in_100_nm_grains": 42, "lattice_thermal_diffusivity_mm2_per_s": 1.1, "isochoric_heat_capacity_MJ_per_m3_K": 2.52, "heat_carriers": {"median_free_path_nm": 4.7, "median_speed_km_per_s": 2.8, "median_lifetime_ps": 2.5, "percent_of_heat_capacity_that_carries_half_the_heat": 3.3}, "heat_carriers_along_the_best_direction": {"median_speed_km_per_s": 2.5, "median_lifetime_ps": 2.1, "percent_of_heat_capacity_that_carries_half_the_heat": 1.9}, "heat_carriers_along_the_worst_direction": {"median_speed_km_per_s": 1.9, "median_lifetime_ps": 5.6, "percent_of_heat_capacity_that_carries_half_the_heat": 0.34}, "frequency_below_which_heat_is_carried_cm-1": {"50%": 80, "90%": 467}, "percent_of_heat_by_frequency_cm-1": {"0 to 100": 56, "100 to 200": 9, "200 to 300": 6, "300 to 400": 16, "400 to 500": 6, "500 to 600": 4, "over 600": 3}, "percent_of_heat_by_branch": {"1": 15, "2": 18, "3": 15, "4": 5, "5": 4, "6": 0, "7 to 33": 43}, "modes_that_carry_the_most_heat": [{"branch": 3, "at": "q = (1/11, 0, 0)", "equivalent_wavevectors": 4, "frequency_cm-1": 40, "speed_km_per_s": 5.1, "lifetime_ps": 10, "percent_of_heat": 3.4}, {"branch": 3, "at": "q = (1/11, 0, 1/3)", "equivalent_wavevectors": 8, "frequency_cm-1": 47, "speed_km_per_s": 4.8, "lifetime_ps": 7.4, "percent_of_heat": 3.3}, {"branch": 2, "at": "q = (1/11, 0, 0)", "equivalent_wavevectors": 4, "frequency_cm-1": 29, "speed_km_per_s": 3.6, "lifetime_ps": 17, "percent_of_heat": 2.7}, {"branch": 2, "at": "q = (1/11, 0, 1/3)", "equivalent_wavevectors": 8, "frequency_cm-1": 32, "speed_km_per_s": 3.4, "lifetime_ps": 12, "percent_of_heat": 2.5}, {"branch": 1, "at": "q = (1/11, 0, 0)", "equivalent_wavevectors": 4, "frequency_cm-1": 21, "speed_km_per_s": 2.9, "lifetime_ps": 20, "percent_of_heat": 2.1}, {"branch": 1, "at": "q = (1/11, 0, 1/3)", "equivalent_wavevectors": 8, "frequency_cm-1": 28, "speed_km_per_s": 2.9, "lifetime_ps": 12, "percent_of_heat": 2.0}, {"branch": 3, "at": "q = (1/11, 1/11, 1/3)", "equivalent_wavevectors": 8, "frequency_cm-1": 65, "speed_km_per_s": 4.6, "lifetime_ps": 4.0, "percent_of_heat": 1.5}, {"branch": 3, "at": "q = (0, 0, 1/3)", "equivalent_wavevectors": 2, "frequency_cm-1": 28, "speed_km_per_s": 5.0, "lifetime_ps": 13, "percent_of_heat": 1.3}], "heat_capacity_weighted_anharmonic_linewidth_percent_of_frequency": 6.1, "that_linewidth_without_four_phonon_scattering_percent": 3.7, "cubic_forces_at_classical_thermal_displacements_percent_of_harmonic": 19, "four_phonon_percent_of_heat_carrying_phonons_scattering": 22, "tunnelling_percent_of_conductivity": 20}, "ground_state": {"method": "r²SCAN", "program": "dft", "energy_above_hull_meV_per_atom": 0, "magnetic_order": "none"}, "notes_on_the_results": {"notes": ["The conductivity would be 28% higher without four-phonon scattering, and 1% lower in the relaxation-time approximation.", "Our own correction for the longest sound waves, which phono3py's mesh samples poorly, gives 8% of the conductivity.", "The grains' walls are taken to scatter every phonon. The conductivity in grains includes 0.55 W/(m K) of tunnelling, which was calculated again with the walls' scattering added to the modes' widths. The values by axis within one grain include tunnelling.", "Tunnelling isn't calculated again for the mean values without four-phonon scattering and with one isotope of each element, but is held at 0.55 W/(m K).", "By the fitted force constants, the lowest optical mode at Γ is 66 cm⁻¹, moving the atoms mostly perpendicular to c, with 51% of its kinetic energy on Ta and 44% on La; and the lowest mode of the waves that double the cell, at the zone-boundary point q = (0, 0, 1), is 34 cm⁻¹, moving the atoms mostly perpendicular to c, with 48% of its kinetic energy on Ta and 44% on La. Under 40 cm⁻¹ the fit can be off by tens of cm⁻¹, and can hide a weak instability. A mode can be low because its atoms are heavy, so these shares needn't show which atom is held most loosely.", "At 600 K its phonons are strongly damped. Heat then also shifts their frequencies, which is left out, and can change the value by a third or more.", "A separate calculation of its harmonic spectrum, by frozen waves, found no imaginary mode at its own wavevectors.", "The remaining notes are on the crystal's structure and ground state.", "In r²SCAN, a gap as narrow as this crystal's is often half the real one, or less."]}, "run_times": {"this_property": ["Drawing of randomly displaced supercells: 1 s on 4 vCPUs (AMD EPYC).", "r²SCAN single point, 84 runs: from 14 s (44 atoms, 3×3×3 k-mesh) to 52 s (55 atoms, 4×4×4 k-mesh) on 16 vCPUs (AMD EPYC), summing to 35 min.", "r²SCAN DFPT permittivity and Born charges with their ground state (11 atoms, 243 k-points, further k-points of its own for the field's response): 31 s on 16 vCPUs (AMD EPYC).", "phono3py and FourPhonon, phonon Boltzmann transport with three-phonon scattering and randomly sampled four-phonon processes, after a fit of force constants to given forces (11 atoms, 726 three-phonon q-points): 3.3 min on 16 vCPUs (AMD EPYC).", "Together these used 10 vCPU-hours."]}}